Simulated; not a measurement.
{"formula": "K3SmGa3B12S12I", "space_group": "P6_322", "property": "lattice thermal conductivity", "of": {"temperature_K": 600}, "method": {"name": "the phonons' Boltzmann equation with three-phonon, four-phonon and isotope scattering, and wave-like tunnelling between branches, on forces from r²SCAN", "program": "Our DFT code, phono3py 4.13 and FourPhonon 1.3, with our own scripts for the force constants", "known_error": "In our tests near 300 K, some in PBEsol, crystals that were too anharmonic for this method or had imaginary modes came out at 0.3 to 4 times the measured value."}, "notes": ["Wavevectors q are in the reciprocal axes of the conventional cell.", "Our tests of these vibrations against measurement had no crystal with a partly filled 4f shell in the core.", "The values leave out spin–orbit coupling.", "The remaining notes are on the crystal's structure and ground state.", "Sm is calculated as trivalent, with its 4f electrons held in the core, so their moment and levels are left out. Its PAW file is pslibrary's, regenerated with an added f projector that was set by agreement with VASP.", "Sm's empty 4f level may really lie below the conduction band, and narrow the gap.", "The gap in r²SCAN is usually too narrow, unless a real 4f level lies inside it.", "The ground state's values with spin–orbit coupling are our DFT code's without it, plus the changes that VASP finds in r²SCAN, since our DFT code can't add it with our PAW files that hold 4f electrons in the core."], "caution": "Some of these results are doubtful; see the notes after them.", "values": {"conductivity_W_per_m_K": null}, "structure": {"cell": {"a": 12.94, "c": 9.311}, "sites": [["K", "6g", 0.782, 0, 0], ["Sm", "2c", "1/3", "2/3", 0.25], ["Ga", "6g", 0.4601, 0, 0], ["B", "12i", 0.2047, 0.5365, 0.7842], ["B", "12i", 0.2527, 0.5889, 0.6064], ["S", "12i", 0.0671, 0.3936, 0.8212], ["S", "12i", 0.1589, 0.5072, 0.447], ["I", "2b", 0, 0, 0.25]], "relaxed_in": "r²SCAN", "starting_structure": "a measured one from the Crystallography Open Database"}, "ground_state": {"method": "r²SCAN", "program": "our DFT code", "energy_above_hull_meV_per_atom": 0, "magnetic_order_without_4f_moments": "none"}, "notes_on_the_results": {"notes": ["The conductivity isn't settled, since at 600 K the calculated widths of its phonons are on average 9.8% of their frequencies, and we trust this perturbation theory only up to 8%. Without four-phonon scattering, whose calculated rates are unsure once they are so high, the mean width would be 6.1%. The fitted force constants give no imaginary phonon.", "The solution itself came to 0.41 W/(m K), as a mean over directions. That and the figures below may be far off, and count as no values. In our tests, crystals that were too anharmonic mostly came out at 0.4 to 0.9 times their measured conductivities, but CuI at 4 times. The force constants were fitted to the forces in 24 randomly displaced supercells, with Born charges found by perturbation theory in our DFT code with r²SCAN.", "By direction, the solution came to 0.36 W/(m K) in the plane of a and b, and 0.50 along c.", "The heat capacity is 1.76 MJ/(m³ K). In displacements as large as classical thermal motion's, the cubic forces are 22% of the harmonic ones. The strongest bonds set that figure, which says little of a loosely held atom. Over all the modes, most of which carry little heat, the phonons' widths are on average 9.8% of their frequencies, and would be 6.1% without four-phonon scattering. Four-phonon collisions make 16% of the scattering of those that carry the heat.", "Half of the heat is carried by phonons below 34 cm⁻¹, and nine tenths below 190, in a spectrum that reaches 1009 and whose widest gap runs from 602 to 696. Half is carried by free paths of over 2.0 nm, in modes that hold 0.82% of the heat capacity. Half is carried by phonons that are faster than 1.6 km/s, and half by those that live longer than 1.2 ps. These medians follow whichever modes still carry the heat, so more scattering can raise them.", "By frequency, in steps of 50 cm⁻¹ from zero, the shares of the heat are 55, 10, 10, 18, 2 and 1%, with 4% above 300. By branch, counted from the lowest at each wavevector, the first 6 carry 2, 22, 24, 4, 1 and 0%, and the other 186 together 48%.", "These are the 8 modes with the largest shares of the heat on this mesh of 45 wavevectors, each with its number of equivalent wavevectors, its frequency, speed and lifetime, and their joint share: branch 3 at q = (1/3, 0, 1/5), ×12, 28 cm⁻¹, 1.9 km/s, 2.8 ps, 12.7%; branch 2 at q = (1/3, 0, 1/5), ×12, 24 cm⁻¹, 1.6 km/s, 3.1 ps, 9.2%; branch 2 at q = (0, 0, 1/5), ×2, 21 cm⁻¹, 2.6 km/s, 6.4 ps, 7.3%; branch 3 at q = (1/3, 0, 0), ×6, 30 cm⁻¹, 2.0 km/s, 2.1 ps, 6.3%; branch 2 at q = (1/3, 0, 0), ×6, 17 cm⁻¹, 1.1 km/s, 5.9 ps, 4.9%; branch 3 at q = (0, 0, 1/5), ×2, 22 cm⁻¹, 2.3 km/s, 5.0 ps, 4.5%; branch 61 at q = (1/3, 0, 1/5), ×12, 172 cm⁻¹, 1.9 km/s, 1.0 ps, 3.1%; branch 61 at q = (1/3, 0, 2/5), ×12, 169 cm⁻¹, 2.0 km/s, 0.75 ps, 2.3%. The modes nearest Γ also stand for the longer waves that the mesh misses, so their shares, and those of the lowest frequencies, depend on the mesh. The four-phonon rates are sampled at random, so the lifetime and share of a mode that is scattered mostly that way can be far off.", "It would be 8% higher without four-phonon scattering, the same with one isotope of each element, and the same by relaxation times, which treat every collision as resisting the flow. Tunnelling between modes gives 72% of it, or 0.30 W/(m K), which is left out of the shares of the heat above. Our own correction for the longest sound waves, which phono3py's mesh samples poorly, gives 5% of the conductivity. In grains of 100 nm, whose walls scatter every phonon, it is 0.40 W/(m K), or 98% as much. That includes 0.30 W/(m K) of tunnelling, which was calculated again with the walls' scattering added to the modes' widths. Of the heat in those grains, tunnelling aside, half is carried below 36 cm⁻¹ and nine tenths below 192, and the lowest three branches carry 46%. With tunnelling, the conductivity within such a grain is 0.36 W/(m K) along a, 0.36 along b and 0.49 along c. Tunnelling isn't calculated again for the mean values without four-phonon scattering and with one isotope of each element, but is held at 0.30 W/(m K).", "By the fitted force constants, the lowest optical mode at Γ is 12 cm⁻¹, with 49% of its kinetic energy on K and 33% on I; and the lowest mode of the waves that double the cell, at M, is 10 cm⁻¹, moving the atoms mostly along c, with 53% of its kinetic energy on K and 46% on I. Under 40 cm⁻¹ the fit can be off by tens of cm⁻¹, and can hide a weak instability. A mode can be low because its atoms are heavy, so these shares needn't show which atom is held most loosely.", "At 600 K its phonons are strongly damped. Heat then also shifts their frequencies, which is left out, and can change the value by a third or more. The 4f levels of Sm, which scatter phonons and hold heat in a real crystal, are left out.", "In its harmonic spectrum, by frozen waves, a mode at Γ or on the zone's boundary is too soft, beside the calculation's noise, to be sure of its frequency or that it's real."]}, "run_times": {"this_property": ["Drawing of randomly displaced supercells: 6 s on 4 vCPUs (AMD EPYC).", "Our DFT code, r²SCAN single point, 28 runs: from 26 s (192 atoms, 1 k-point) to 2.9 min (320 atoms, 2 k-points) on 16 vCPUs, summing to 32 min.", "Our DFT code, r²SCAN DFPT permittivity and Born charges with their ground state (64 atoms, 3×3×3 k-mesh, 4×4×4 k-mesh for the field's response in a reduced basis): 19 min on 32 vCPUs (AMD EPYC).", "phono3py and FourPhonon, phonon Boltzmann transport with three-phonon scattering and randomly sampled four-phonon processes, after a fit of force constants to given forces (64 atoms, 45 three-phonon q-points): 7.4 min on 16 vCPUs (AMD EPYC).", "Together these used 20 vCPU-hours."]}}